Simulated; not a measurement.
{"material": "amorphous SiO₂/largely crystalline HfO₂ with an oxide layer of 75% Zr and 25% Al", "family": "dipole layers between amorphous silica and largely crystalline hafnia", "design": {"dopant": "Zr", "codopant": "Al", "share": 25}, "added_cations_1e14_per_cm2": {"Al": 1.81, "Zr": 5.44}, "method": "Learned potentials made this structure. NEP89 quenched the two films, and PET-MAD relaxed them, and then, with every mass set to 25 u, melted the middle of the stack at 5000 K, held it at 3200 K for 4.5 ps, cooled it to 1400 K in 9 ps and then to 100 K, and relaxed it. r²SCAN at 500 eV (PAW, Γ point, dipole correction) then relaxed it for up to 12 steps, towards 0.12 eV/Å. Atoms tagged 0 stayed where the potentials put them, and those tagged 2 moved as one body. The undoped stacks' and crystalline oxides' values were calculated beforehand in the DFT code, with the same PAW files. A threshold shift is the vacuum step of a blank, which is the same stack with a layer of HfO₂, less this stack's.", "check_against_measurements": "This method missed its check: for six elements, differences between mean shifts were 0.32 V off, where 0.25 was allowed and predicting no change gives 0.44. That supports a large change's direction, and not its size. The other quantities are unchecked. Measured with Al alone, in other stacks: +40 mV for each 10¹⁴/cm² (Suarez-Segovia et al., IEEE Electron Device Letters), and +0.12 V for 0.56 nm of its oxide (Zheng et al., IEEE Transactions on Electron Devices, 2022). No measured shift was compared for Zr.", "limits": "There is no silicon channel, gate metal or fixed charge, and the layer was put at the interface by hand. The potentials have no explicit long-range electrostatics. PET-MAD's energies favour large dipoles more than r²SCAN's do, so it probably exaggerates differences between layers. The slab's free faces can set its gap. The melt's height is fixed by an assumed volume for each oxide, which the added thickness mostly repeats.", "note": "This is one small glass. Its step scatters from glass to glass by 0.6 to 1.2 V, depending on the layer, so only the mean of many is a prediction. A state's shares are as the DFT code divides it among the atoms, and another division would give other shares.", "zero_of_the_shifts": "The blank only adds HfO₂ to HfO₂, which should shift nothing, yet its vacuum step lies 0.26 ± 0.05 V from that of the stack with no layer, for an unknown cause. So the zero of these shifts is unsure by about that much, and those from the blank were mostly more negative than the measured ones. This layer's mean shift is negative from the blank and positive from the stack with no layer, so the calculation doesn't show which way it moves a threshold.", "threshold_shift_of_all_cells_V": {"mean": -0.049, "standard_error": 0.066, "cells": 128, "mean_from_the_stack_with_no_layer": 0.216}, "r2SCAN": {"vacuum_step_hafnia_less_silica_eV": -1.357, "slab_gap_eV": 4.191, "highest_filled_state_shares": {"O": 0.94, "Si": 0.0, "Hf": 0.01, "Al": 0.0, "Zr": 0.04}, "lowest_empty_state_shares": {"O": 0.4, "Si": 0.0, "Hf": 0.52, "Al": 0.0, "Zr": 0.07}, "threshold_shift_V": -0.283, "largest_force_left_eV_per_angstrom": 0.086, "dopants": {"Al": {"effective_coordination_number": 4.78, "oxygen_bond_angstrom": 1.874, "share_of_its_oxygens_on_Si": 0.2, "share_of_its_oxygens_on_Hf": 0.8}, "Zr": {"effective_coordination_number": 4.34, "oxygen_bond_angstrom": 2.03, "share_of_its_oxygens_on_Si": 0.52, "share_of_its_oxygens_on_Hf": 0.43}}, "Si_O_Si_bridges": 41, "oxygens_on_one_Si": 14, "O_O_bonds": 0}, "HSE06_on_that_structure": {"vacuum_step_hafnia_less_silica_eV": -1.464, "slab_gap_eV": 5.271}, "structure_from_the_learned_potentials": {"cell_angstrom": [10.5, 10.5, 29.0], "elements": "O O Si O Si O Si O O O O Si O Si O O Si O O O O O O Si O O O O Si O O O Si Si Si O O Si O O Si O Si O O Si Si O O Si O Si Si O Si Si O O O O O O O O O O O Si O O Si Si O O Hf Hf O O O Hf Hf O O O O Hf Hf O Hf O Hf Hf O O O O O O O Hf Hf O O O O O O O O O Hf Hf O O O Hf Hf O O Hf O Hf O O O O Hf O Hf Hf O Hf Hf O O O O O Hf O Hf O O O Al O Zr Al O O O O Zr Zr O Zr O Zr O O Zr O O O O O O", "tags": "00001100111011010101000000110000100001011011001110101111010001100100101011122122111212212221211121221111211112211212122221222111222112221212122111111111111111111111111", "positions_angstrom": [[2.664, 7.051, 7.543], [5.564, 3.476, 8.014], [6.219, 0.589, 7.044], [2.446, 10.055, 8.954], [5.346, 3.778, 11.864], [9.815, 0.119, 9.333], [6.163, 3.412, 6.514], [1.375, 8.033, 5.51], [7.638, 9.309, 13.511], [6.724, 6.77, 10.218], [6.927, 3.585, 12.104], [8.824, 4.387, 7.332], [4.992, 7.902, 12.155], [3.646, 7.939, 13.13], [7.292, 1.156, 8.156], [1.838, 1.5, 11.881], [5.41, 6.345, 6.02], [4.101, 6.996, 9.93], [6.736, 7.254, 5.711], [0.754, 8.839, 10.416], [0.376, 8.959, 7.762], [8.032, 5.595, 8.012], [9.531, 3.603, 8.572], [0.558, 3.048, 8.594], [3.46, 4.846, 8.592], [6.916, 9.828, 6.31], [7.365, 2.034, 17.572], [4.019, 0.166, 15.268], [0.179, 8.973, 6.163], [4.008, 6.889, 5.326], [3.392, 2.081, 8.614], [5.607, 4.732, 5.696], [1.207, 2.974, 11.659], [7.649, 8.38, 6.502], [3.836, 6.4, 8.47], [9.908, 4.815, 6.191], [5.872, 1.86, 6.047], [1.595, 5.666, 12.64], [5.21, 6.528, 7.619], [0.846, 6.402, 11.387], [2.437, 0.582, 15.533], [7.77, 8.082, 8.112], [5.292, 6.775, 11.032], [9.343, 6.937, 9.819], [9.162, 8.438, 5.864], [3.307, 0.58, 7.992], [7.902, 6.811, 9.087], [0.51, 5.495, 13.805], [4.075, 8.146, 14.643], [0.934, 4.253, 6.086], [10.261, 3.125, 12.354], [4.21, 3.451, 8.878], [8.224, 0.582, 9.565], [8.183, 1.855, 10.504], [0.739, 9.783, 9.072], [8.478, 9.536, 12.143], [0.987, 2.714, 5.464], [4.686, 3.309, 10.45], [1.383, 4.032, 7.615], [1.86, 5.415, 5.452], [4.829, 0.07, 7.74], [1.124, 3.079, 10.053], [7.753, 9.839, 10.67], [2.594, 0.757, 6.537], [7.766, 3.491, 6.532], [5.158, 5.398, 11.873], [0.278, 0.039, 5.657], [2.464, 6.873, 5.923], [8.417, 6.902, 15.248], [0.528, 1.597, 7.846], [10.343, 7.542, 10.912], [1.073, 1.298, 6.316], [6.292, 10.171, 16.082], [6.058, 7.52, 16.144], [5.987, 3.679, 18.174], [2.461, 8.828, 23.253], [0.991, 8.831, 21.86], [2.363, 3.611, 19.868], [8.962, 8.839, 21.652], [2.463, 1.826, 23.252], [8.801, 8.814, 19.56], [10.051, 0.1, 20.045], [7.619, 3.817, 19.513], [1.316, 0.079, 23.674], [9.892, 1.74, 18.015], [2.462, 5.324, 23.25], [10.379, 3.577, 22.137], [4.777, 5.406, 18.152], [7.716, 5.329, 23.237], [3.76, 7.076, 23.623], [5.125, 7.078, 22.147], [3.428, 1.876, 19.521], [3.759, 0.077, 23.628], [4.836, 1.838, 17.964], [9.81, 5.294, 18.354], [7.565, 0.245, 19.604], [8.962, 1.828, 21.655], [9.074, 0.052, 16.026], [0.994, 5.326, 21.854], [5.123, 0.078, 22.15], [3.354, 5.356, 19.533], [1.918, 1.937, 18.147], [4.907, 0.068, 19.932], [4.883, 3.525, 19.938], [3.708, 8.832, 21.667], [8.241, 4.254, 15.248], [10.08, 7.146, 20.086], [1.933, 10.194, 16.767], [9.537, 0.276, 12.385], [6.238, 8.829, 21.854], [5.126, 3.577, 22.147], [0.745, 3.589, 18.329], [10.153, 3.396, 20.048], [6.24, 1.826, 21.86], [4.678, 3.017, 13.179], [10.381, 7.078, 22.136], [3.599, 8.889, 19.582], [9.013, 7.081, 23.605], [6.57, 0.076, 23.672], [7.715, 8.829, 23.239], [8.966, 5.33, 21.652], [6.148, 7.112, 18.264], [1.315, 3.578, 23.674], [9.011, 0.081, 23.616], [3.712, 1.825, 21.666], [2.322, 10.448, 19.611], [0.758, 0.188, 18.303], [10.3, 8.831, 18.186], [7.717, 1.827, 23.243], [10.377, 0.081, 22.14], [3.76, 3.574, 23.623], [6.167, 0.168, 18.164], [8.64, 1.977, 19.582], [6.24, 5.329, 21.853], [6.57, 3.582, 23.668], [1.318, 7.075, 23.668], [4.91, 7.235, 19.975], [9.01, 3.58, 23.608], [0.633, 6.869, 18.288], [3.712, 5.324, 21.667], [8.82, 2.126, 16.062], [0.994, 1.829, 21.858], [6.572, 7.08, 23.667], [7.651, 6.864, 19.599], [8.672, 5.37, 19.767], [1.323, 0.314, 14.39], [10.015, 5.43, 15.466], [4.854, 9.045, 15.896], [4.661, 8.983, 17.788], [2.597, 9.044, 12.58], [1.917, 5.224, 18.046], [7.98, 1.834, 14.292], [8.459, 2.352, 12.416], [7.917, 9.05, 15.509], [2.369, 7.298, 19.376], [4.641, 2.284, 15.003], [2.756, 2.215, 15.501], [1.121, 10.33, 12.548], [10.43, 3.513, 16.321], [7.38, 8.831, 18.024], [6.814, 5.589, 15.523], [5.543, 3.772, 15.99], [9.49, 8.221, 12.115], [2.888, 6.502, 13.059], [2.123, 4.204, 12.157], [7.097, 5.421, 17.44], [0.466, 6.873, 16.348]]}, "structure_after_r2SCAN": {"cell_angstrom": [10.5, 10.5, 29.0], "elements": "O O Si O Si O Si O O O O Si O Si O O Si O O O O O O Si O O O O Si O O O Si Si Si O O Si O O Si O Si O O Si Si O O Si O Si Si O Si Si O O O O O O O O O O O Si O O Si Si O O Hf Hf O O O Hf Hf O O O O Hf Hf O Hf O Hf Hf O O O O O O O Hf Hf O O O O O O O O O Hf Hf O O O Hf Hf O O Hf O Hf O O O O Hf O Hf Hf O Hf Hf O O O O O Hf O Hf O O O Al O Zr Al O O O O Zr Zr O Zr O Zr O O Zr O O O O O O", "tags": "00001100111011010101000000110000100001011011001110101111010001100100101011122122111212212221211121221111211112211212122221222111222112221212122111111111111111111111111", "positions_angstrom": [[2.664, 7.051, 7.543], [5.564, 3.476, 8.014], [6.219, 0.589, 7.044], [2.446, 10.055, 8.954], [5.442, 3.904, 11.788], [9.804, 0.143, 9.268], [6.163, 3.412, 6.514], [1.375, 8.033, 5.51], [7.639, 9.704, 13.425], [6.738, 6.8, 10.198], [7.047, 3.81, 11.849], [8.824, 4.387, 7.332], [5.065, 8.033, 12.086], [3.694, 8.169, 13.02], [7.292, 1.156, 8.156], [2.02, 1.704, 11.859], [5.41, 6.345, 6.02], [4.099, 7.04, 9.912], [6.736, 7.254, 5.711], [0.712, 8.932, 10.425], [0.376, 8.959, 7.762], [8.032, 5.595, 8.012], [9.531, 3.603, 8.572], [0.558, 3.048, 8.594], [3.46, 4.846, 8.592], [6.916, 9.828, 6.31], [7.362, 2.653, 17.342], [4.024, 0.512, 15.014], [0.179, 8.973, 6.163], [4.008, 6.889, 5.326], [3.392, 2.081, 8.614], [5.607, 4.732, 5.696], [1.324, 3.146, 11.638], [7.649, 8.38, 6.502], [3.836, 6.4, 8.47], [9.908, 4.815, 6.191], [5.872, 1.86, 6.047], [1.656, 5.866, 12.59], [5.21, 6.528, 7.619], [0.86, 6.54, 11.34], [2.473, 0.941, 15.322], [7.77, 8.082, 8.112], [5.307, 6.857, 10.998], [9.359, 6.964, 9.795], [9.162, 8.438, 5.864], [3.307, 0.58, 7.992], [7.917, 6.815, 9.079], [0.569, 5.763, 13.751], [4.088, 8.471, 14.522], [0.934, 4.253, 6.086], [10.377, 3.267, 12.337], [4.21, 3.451, 8.878], [8.239, 0.649, 9.508], [8.276, 1.96, 10.391], [0.729, 9.813, 9.049], [8.5, 9.712, 12.064], [0.987, 2.714, 5.464], [4.705, 3.371, 10.438], [1.383, 4.032, 7.615], [1.86, 5.415, 5.452], [4.829, 0.07, 7.74], [1.155, 3.149, 10.034], [7.732, 9.967, 10.615], [2.594, 0.757, 6.537], [7.766, 3.491, 6.532], [5.162, 5.507, 11.87], [0.278, 0.039, 5.657], [2.464, 6.873, 5.923], [8.446, 7.429, 15.066], [0.528, 1.597, 7.846], [10.298, 7.636, 10.904], [1.073, 1.298, 6.316], [6.301, 10.803, 15.811], [6.15, 8.136, 15.899], [6.001, 4.333, 17.865], [2.454, 9.503, 22.938], [0.983, 9.506, 21.544], [2.38, 4.269, 19.549], [8.954, 9.514, 21.337], [2.456, 2.501, 22.937], [8.806, 9.452, 19.261], [10.058, 0.755, 19.753], [7.639, 4.501, 19.194], [1.308, 0.754, 23.358], [9.897, 2.41, 17.784], [2.455, 5.999, 22.935], [10.371, 4.252, 21.822], [4.764, 6.064, 17.871], [7.708, 6.004, 22.922], [3.753, 7.751, 23.308], [5.118, 7.753, 21.832], [3.443, 2.523, 19.198], [3.752, 0.752, 23.313], [4.81, 2.435, 17.553], [9.799, 5.989, 17.879], [7.577, 0.88, 19.319], [8.954, 2.503, 21.34], [9.13, 0.645, 15.902], [0.986, 6.001, 21.539], [5.116, 0.753, 21.834], [3.339, 6.046, 19.222], [1.919, 2.573, 17.847], [4.905, 0.751, 19.609], [4.898, 4.125, 19.607], [3.7, 9.507, 21.352], [8.251, 4.783, 15.104], [10.077, 7.727, 19.752], [2.044, 10.676, 16.671], [9.624, 0.406, 12.249], [6.23, 9.504, 21.538], [5.119, 4.252, 21.831], [0.775, 4.236, 18.044], [10.11, 4.175, 19.729], [6.232, 2.501, 21.545], [4.882, 3.13, 13.122], [10.373, 7.753, 21.82], [3.591, 9.565, 19.265], [9.005, 7.756, 23.29], [6.562, 0.751, 23.356], [7.707, 9.504, 22.923], [8.958, 6.005, 21.337], [6.15, 7.734, 17.998], [1.308, 4.253, 23.358], [9.003, 0.756, 23.3], [3.704, 2.5, 21.351], [2.314, 11.127, 19.379], [0.756, 0.846, 18.05], [10.295, 9.485, 17.912], [7.71, 2.502, 22.928], [10.37, 0.756, 21.825], [3.752, 4.248, 23.307], [6.184, 0.795, 17.877], [8.612, 2.648, 19.293], [6.232, 6.004, 21.537], [6.563, 4.256, 23.353], [1.31, 7.75, 23.353], [4.892, 7.896, 19.688], [9.003, 4.255, 23.293], [0.661, 7.565, 17.928], [3.704, 5.999, 21.351], [8.856, 2.745, 15.844], [0.986, 2.504, 21.543], [6.564, 7.755, 23.351], [7.669, 7.51, 19.296], [8.754, 6.032, 19.425], [1.318, 0.536, 14.273], [10.024, 6.012, 15.369], [4.913, 9.53, 15.628], [4.733, 9.561, 17.528], [2.69, 9.27, 12.397], [1.912, 5.89, 17.746], [8.0, 2.282, 14.135], [8.542, 2.57, 12.254], [7.986, 9.61, 15.426], [2.373, 7.983, 19.044], [4.753, 2.625, 15.004], [2.8, 2.564, 15.247], [1.211, 10.542, 12.42], [10.505, 4.07, 16.07], [7.426, 9.47, 17.719], [6.824, 6.153, 15.249], [5.57, 4.362, 15.739], [9.367, 8.302, 12.056], [2.936, 6.733, 12.991], [2.206, 4.412, 12.103], [7.07, 6.045, 17.179], [0.529, 7.587, 16.003]]}, "run_times": ["melt and quench of 2 cells with the learned potential PET-MAD, 64 runs (167 atoms): 2,811 to 7,148 s each on 4 vCPUs (AMD EPYC, Intel Xeon).", "r²SCAN relaxation, 128 runs (167 atoms): 130 to 963 s each on 16 vCPUs (AMD EPYC, Intel Xeon).", "HSE06 single point, 4 runs (167 atoms): 444 to 1,041 s each on 16 vCPUs (AMD EPYC, Intel Xeon)."]}